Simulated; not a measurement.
{"step": "CH3C(CH)N* → CH2C(CH)N* + H*", "face": "CoSi₂(111)", "about": "Part of a network of reactions for the thermal atomic layer deposition of CoSi2 on itself. The slab was cut from the crystal at rev-vdW-DF2's lattice (a = 5.349 Å), and is 10.7 Å thick, with its lowest 50% of atoms held and Si outermost. In rev-vdW-DF2 it had the lowest surface energy of 18 endings of 9 low-index faces that aren't polar, each in its smallest cell, at chemical potentials midway between those of the film's equilibria with its two neighbouring solids. In rev-vdW-DF2's tests of this slab with Cl, CO and an adatom, a finer k-mesh than the energies' moved an energy of adsorption by up to 0.02 eV (1.6%), a wider cell (where the site was the same) by 0.01 eV (1.2%), and more held layers by 0.09 eV (7.5%), where the percentages are of those energies' mean size.", "method": "Plane-wave PAW DFT in our DFT code. rev-vdW-DF2 made the structures and vibrations, from starts that learned potentials proposed, and r²SCAN+rVV10, optB88-vdW and RPBE are single points on those structures. optB88-vdW is close kin to rev-vdW-DF2, so their agreement shows little, and RPBE has no dispersion, so it binds large fragments too weakly. A star marks what is adsorbed. Each fragment is alone in its cell on a clean face, where a film that grows is crowded and rough. Energies are electronic, with no zero-point energy unless they say so. The slab is Co36Si72, with its lowest 54 atoms held, in a cell of 1.12 nm² by 27.5 Å, with a dipole correction. Its k-mesh is 2×2 shifted for structures and 3×3 shifted for energies, which are extrapolated from a Gaussian smearing of 0.2 eV. Each energy had a search for lower electronic states. rev-vdW-DF2's also tested for a magnet, and the other methods have spin only where it found one. Wavenumbers are with the slab held still, so by the reduced mass the stretch of a bond to one of its atoms is too low, by up to about half where that atom is much the lighter. Reactants and products are each at their lowest found, and apart, from runs that aren't among those timed here. Atoms count as bonded within 1.22 times the sum of their covalent radii plus 0.1 Å, and hollows of different stacking aren't told apart.", "search": "The learned potential PET-MAD began 18 scans and 40 guesses with the bonds half made, and refined the lowest, which it also tried at 24 other places. Another learned potential climbed from 32 copies of the lowest tops. DFT tried 2 of the lowest paths, and a lower one may exist. Moves between sites and conformers are taken to be faster than the step. One calculator jumped between all these structures, which is the likely cause of any warning on its trajectory's energy.", "known_errors": ["Against 15 barriers of small molecules on Ru, Rh, Ir and NiAl, derived from measurements (three are those of functionals that match molecular beams, one of them RPBE), the mean absolute error was 0.41 eV (46% of the mean size) in rev-vdW-DF2, 0.50 (55%) in r²SCAN+rVV10, 0.35 (39%) in optB88-vdW and 0.16 (18%) in RPBE. On average rev-vdW-DF2 put the 7 from the gas 0.56 eV (77%) too low, the 5 splittings on the surface 0.29 eV (31%) too low and the 3 recombinations 0.28 eV (22%) too high. In rev-vdW-DF2, 29 differences between them of over 0.2 eV (0.87 on average) were 58% off, and 86% had the right sign. So rev-vdW-DF2 missed our pass mark (0.2 eV and 25%, with differences under 50% off and 85% right in sign). RPBE met it. Trends between faces are barely tested. No measured case had a halogen, a precursor or a large ligand, or was on Mo or a silicide.", "A random 162 steps were searched again on PET-MAD alone, about three times as hard and from another seed. In rev-vdW-DF2 its top was over 0.1 eV lower (about 14% of a typical barrier) in 24, and that much higher in 11. Only 10 of the lower ones were converged saddles that lead to the products, and those were at most 0.5 eV lower.", "As a test of the program alone, VASP made r²SCAN+rVV10 single points on the same structures for 1099 steps of smaller fragments without spin. Its barriers differed from our DFT code's by a mean 0.004 eV (0.6% of their mean size), and by at most 0.03."], "outcome": "The top is a saddle that was converged on DFT's forces, with a negative curvature along its mode. DFT relaxations from its two sides gave the structures before and after it. Those could stop at 0.05 eV/Å, so either may be a shelf and no true minimum.", "top_above_the_reactants_eV": {"rev-vdW-DF2": 1.16, "r²SCAN+rVV10": 1.18, "optB88-vdW": 1.23, "RPBE": 1.32, "range": "0.16 eV, 13% of their mean size (0.07 eV without RPBE)"}, "reaction_energy_eV": {"rev-vdW-DF2": 0.36, "r²SCAN+rVV10": 0.3, "optB88-vdW": 0.44, "RPBE": 0.53, "range": "0.23 eV, 56% of their mean size (0.14 eV without RPBE)", "signs": "agree"}, "rates": {"about": "By transition-state theory, at kT/h over the highest in free energy of the top and the two sides, with no tunnelling, diffusion or count of equivalent paths. Where two fragments meet, a constant is per site, and is to be multiplied by both coverages. The adsorbate's atoms vibrate harmonically on a rigid slab, with imaginary modes and those under 50 cm⁻¹ raised to that, which understates the entropy of what is loosely bound.", "°C": [200, 300, 400], "forward": {"rev-vdW-DF2_zero_point_change_to_the_top_eV": -0.19, "rev-vdW-DF2_prefactor_over_the_top_at_300_°C_per_s": "1.4e+12", "log10_rate_constant_per_s": {"rev-vdW-DF2": [1.7, 3.6, 4.9], "r²SCAN+rVV10": [1.5, 3.4, 4.7], "optB88-vdW": [0.9, 2.9, 4.3], "RPBE": [0.1, 2.2, 3.7], "range": [1.6, 1.4, 1.2], "range_without_RPBE": [0.8, 0.7, 0.6]}}, "backward": {"rev-vdW-DF2_zero_point_change_to_the_top_eV": -0.08, "rev-vdW-DF2_prefactor_over_the_top_at_300_°C_per_s": "1.7e+13", "log10_rate_constant_per_s": {"rev-vdW-DF2": [5.5, 6.9, 7.9], "r²SCAN+rVV10": [4.6, 6.1, 7.3], "optB88-vdW": [5.5, 6.9, 7.9], "RPBE": [5.5, 7.0, 8.0], "range": [0.9, 0.9, 0.7], "range_without_RPBE": [0.9, 0.8, 0.6]}}}, "in_rev-vdW-DF2": {"apart": {"CH3C(CH)N*": "C to 1 Co and 1 Si; N to 1 Co and 1 Si", "CH2C(CH)N*": "C to 1 Co and 1 Si; C to 1 Si; N to 1 Co and 1 Si", "H*": "H to 1 Co and 1 Si"}, "along_the_path": {"before": {"eV_against_the_top_on_the_structures_mesh": -1.17, "parting_C4–H7_Å": 1.11, "bonded": "C to 1 Co and 1 Si; N to 1 Co and 1 Si"}, "top": {"eV_against_the_top_on_the_structures_mesh": 0.0, "parting_C4–H7_Å": 1.73, "bonded": "C to 1 Co and 1 Si; H to 1 Co and 1 Si; N to 1 Co and 1 Si"}, "after": {"eV_against_the_top_on_the_structures_mesh": -0.16, "parting_C4–H7_Å": 2.59, "bonded": "C to 1 Co and 1 Si; H to 1 Co and 1 Si; N to 1 Co and 1 Si"}}, "at_the_top": {"bonds_to_the_slab_Å": {"C1–Si(s)": [1.83], "C1–Co(s)": [2.24], "H7–Co(s)": [1.81], "H7–Si(s)": [1.84], "N8–Si(s)": [1.75], "N8–Co(s)": [1.96]}, "own_bonds_Å": {"C1–H2": 1.09, "C1–C3": 1.46, "C3–C4": 1.4, "C4–H5": 1.09, "C4–H6": 1.09, "C3–N8": 1.36}, "bader_charge_e": -2.01, "bader_charges_e": {"C1": -0.86, "H2": 0.05, "C3": 0.46, "C4": -0.09, "H5": 0.04, "H6": 0.04, "H7": -0.17, "N8": -1.48}, "work_function_eV": {"clean": 5.15, "with_it": 4.76}, "d_band_centre_of_the_bonded_atoms_when_clean_eV": -1.26, "largest_move_of_a_slab_atom_Å": 0.23, "wavenumbers_cm-1": "886i 164 228 272 309 348 485 565 599 667 709 752 825 852 936 1000 1021 1121 1283 1338 1450 3038 3070 3131", "structure_Å": "C1 0.00 0.00 1.38; H2 0.11 0.79 2.13; C3 0.48 -1.33 1.73; C4 1.65 -1.52 2.48; H5 1.94 -2.52 2.80; H6 2.08 -0.68 3.03; H7 2.55 -1.66 1.01; N8 -0.06 -2.40 1.07; Co(s) 0.82 0.83 -0.53; Si(s) -1.29 -0.09 0.09; Co(s) 2.71 -2.36 -0.65; Si(s) 2.77 -0.17 -0.04; Co(s) -1.12 -2.28 -0.58; Si(s) 0.85 -3.50 0.06"}}, "run_times": ["a search for a fragment's poses with the learned potential PET-MAD (116 atoms): 908 s on 16 vCPUs (AMD EPYC).", "a search for a step's saddles with the learned potential PET-MAD (116 atoms): 2,260 s on 16 vCPUs (AMD EPYC).", "rev-vdW-DF2 search for a saddle and its ends in our DFT code, with the learned potential PET-MAD choosing the steps (116 atoms): 806 s on 16 vCPUs (AMD EPYC).", "rev-vdW-DF2 relaxation of a slab in our DFT code (108 atoms): 32 s on 16 vCPUs (AMD EPYC).", "rev-vdW-DF2 single point on a slab in our DFT code, with a search for lower electronic states, 3 runs (108 to 116 atoms): 19 to 245 s each on 16 vCPUs (AMD EPYC).", "r²SCAN+rVV10 single point on a slab in our DFT code, with a search for lower electronic states, 2 runs (108 to 116 atoms): 115 to 251 s each on 16 vCPUs (AMD EPYC).", "optB88-vdW single point on a slab in our DFT code, with a search for lower electronic states, 2 runs (108 to 116 atoms): 45 to 130 s each on 16 vCPUs (AMD EPYC).", "RPBE single point on a slab in our DFT code, with a search for lower electronic states, 2 runs (108 to 116 atoms): 34 to 48 s each on 16 vCPUs (AMD EPYC).", "searches for saddles and their ends with a learned potential, and not DFT (116 atoms): 16 s on one shared H100.", "rev-vdW-DF2 force constants of an adsorbate by finite differences in our DFT code, 2 runs (116 atoms): 422 to 439 s each on 16 vCPUs (AMD EPYC)."]}